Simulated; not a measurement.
{"series": "The resistance of the Σ57 (227)[1-10] symmetric tilt boundary in cubic conductors", "what_changes": "the conductor, and with it any crystal structure and the boundary's lowest form, such as which element lies on its plane", "about": "These values are gathered from the members' own records, and the series may have further members that aren't given here. A pair of members is compared in the methods that have both. The methods disagree on it if two put it in opposite orders, each by more than any stated margin, and it's otherwise too close to tell if one is within that margin. Signs are counted likewise. A percentage is null where the mean size is within the margin. Agreement between methods doesn't show that they're right.", "quantities": [{"quantity": "the specific resistance at 300 K, in fΩ m²", "methods_and_checks": [{"for": ["Cu (fcc)", "Al (fcc)", "Mo (bcc)", "Rh (fcc)"], "about": "Landauer transmission from plane-wave DFT, in r²SCAN, PBEsol and LAK (the meta-GGA of Lebeda, Aschebrock and Kümmel), across one flat, ordered boundary that r²SCAN relaxed from potentials' proposals. The resistance leaves out the perfect crystals' ballistic one. This method missed its lab check. As a share of what measured polycrystals show for each boundary crossed, which is itself uncertain by up to twofold, the median resistance of clean coincidence boundaries was about 90% in Al, 20% in Cu and 20% in Ni. Against less certain measurements it was about 50% in Au and 80% in Mo. Aluminium's coherent twin resisted 9 times as much as in its one measurement, in each of two programs. Earlier studies by this method missed too, as real boundaries in bulk metals resisted more than the calculated ones."}, {"for": ["CoAl (CsCl type)"], "about": "The resistance leaves out the perfect crystals' ballistic one. We found no usable measurement of the resistance of a boundary or fault in such a compound. On elemental metals' clean boundaries this method missed its lab check, as in earlier studies, since real polycrystals resisted up to several times as much."}, {"for": ["Ir (fcc)", "W (bcc)"], "about": "Landauer transmission from plane-wave DFT, in r²SCAN, PBEsol, LAK (the meta-GGA of Lebeda, Aschebrock and Kümmel) and PBEsol+SOC (with spin–orbit coupling), across one flat, ordered boundary that r²SCAN relaxed from potentials' proposals. The resistance leaves out the perfect crystals' ballistic one. This method missed its lab check. As a share of what measured polycrystals show for each boundary crossed, which is itself uncertain by up to twofold, the median resistance of clean coincidence boundaries was about 90% in Al, 20% in Cu and 20% in Ni. Against less certain measurements it was about 50% in Au and 80% in Mo. Aluminium's coherent twin resisted 9 times as much as in its one measurement, in each of two programs. Earlier studies by this method missed too, as real boundaries in bulk metals resisted more than the calculated ones."}, {"for": ["IrAl (CsCl type)"], "about": "Landauer transmission from plane-wave DFT, in PBEsol, LAK (the meta-GGA of Lebeda, Aschebrock and Kümmel) and PBEsol+SOC (with spin–orbit coupling), across one flat, ordered boundary that r²SCAN relaxed from potentials' proposals. The resistance leaves out the perfect crystals' ballistic one. We found no usable measurement of the resistance of a boundary or fault in such a compound. On elemental metals' clean boundaries this method missed its lab check, as in earlier studies, since real polycrystals resisted up to several times as much."}, {"for": ["NiAl (CsCl type)", "RhAl (CsCl type)", "RuAl (CsCl type)"], "about": "Landauer transmission from plane-wave DFT, in r²SCAN, PBEsol and LAK (the meta-GGA of Lebeda, Aschebrock and Kümmel), across one flat, ordered boundary that r²SCAN relaxed from potentials' proposals. The resistance leaves out the perfect crystals' ballistic one. We found no usable measurement of the resistance of a boundary or fault in such a compound. On elemental metals' clean boundaries this method missed its lab check, as in earlier studies, since real polycrystals resisted up to several times as much."}], "members": [{"member": "Cu (fcc)", "note": "Few or none of the search's random starts led straight to this form, so a lower one may well exist.", "r²SCAN": 0.0958, "PBEsol": 0.0961, "LAK": 0.0981}, {"member": "Al (fcc)", "r²SCAN": 0.31, "PBEsol": 0.273, "LAK": 0.318}, {"member": "CoAl (CsCl type)"}, {"member": "Ir (fcc)", "note": "Its disturbed atoms lie in separate layers, or spread over more than 9 Å, so it may include a fault beside the named boundary, and its values are those of the whole.", "r²SCAN": 0.433, "PBEsol": 0.429, "LAK": 0.449, "PBEsol+SOC": 0.487}, {"member": "IrAl (CsCl type)", "note": "In PBEsol, LAK and PBEsol+SOC: a crystal's potential in the slab strays from its bulk's by over 0.15 eV somewhere, so the slab may be too short.", "PBEsol": 6.82, "LAK": 9.17, "PBEsol+SOC": 7.17}, {"member": "Mo (bcc)", "note": "In the transmission's longer slab r²SCAN leaves a force of 0.13 eV/Å on a relaxed atom.", "r²SCAN": 0.905, "PBEsol": 0.86, "LAK": 0.963}, {"member": "NiAl (CsCl type)", "r²SCAN": 0.518, "PBEsol": 0.498, "LAK": 0.55}, {"member": "Rh (fcc)", "note": "Its disturbed atoms lie in separate layers, or spread over more than 9 Å, so it may include a fault beside the named boundary, and its values are those of the whole.", "r²SCAN": 0.326, "PBEsol": 0.336, "LAK": 0.316}, {"member": "RhAl (CsCl type)", "note": "In the transmission's longer slab r²SCAN leaves a force of 0.10 eV/Å on a relaxed atom.", "r²SCAN": 2.53, "PBEsol": 2.41, "LAK": 2.74}, {"member": "RuAl (CsCl type)", "r²SCAN": 0.908, "PBEsol": 0.863, "LAK": 0.963}, {"member": "W (bcc)", "note": "In the transmission's longer slab r²SCAN leaves a force of 0.10 eV/Å on a relaxed atom.", "r²SCAN": 1.46, "PBEsol": 1.35, "LAK": 1.64, "PBEsol+SOC": 1.65}]}]}